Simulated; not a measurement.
{"formula": "Ba2PdPoO6", "space_group": "Fm-3m", "property": "relaxed structure and formation energy", "method": {"name": "r²SCAN", "program": "our DFT code", "known_error": "On oxides and halides in our tests, it missed measured formation enthalpies by 0.07 eV per atom and volumes by 1% on average."}, "notes": ["A learned potential took the relaxation's first steps, and DFT finished it. No distortion of lower symmetry was looked for, except any that an order of spins or orbitals brings, so the crystal may be unstable against one.", "The values with spin–orbit coupling rest on a further run, with no atom moved. All the others leave it out. In our tests on six compounds, our DFT code and VASP differed by 0.01 eV per atom on average in the coupling's effect on the formation energy.", "The hull is built from a list of measured and predicted phases of these elements, in the same method. Most of those were relaxed by a learned potential and then loosely by DFT, which in a few left the potential's cell as it was.", "In our tests the cohesive energies of 22 transition metals missed by 0.4 eV per atom on average, and a compound carries its elements' errors in proportion.", "Without spin–orbit coupling, which lowers free atoms of Tl, Pb, Bi and Po, the cohesive energy is too high.", "The density takes Po's mass number as 209.", "Our list of phases has no other structure of this formula, so none was compared.", "Nearly all the compounds of Po from which the hull is built are copies of like elements' compounds, so a missing competing phase is likelier than usual.", "Polonium has no stable isotope, so this crystal is radioactive.", "Its two gaps alone don't show whether spin–orbit coupling has inverted the bands.", "Without spin–orbit coupling, the gap in r²SCAN of a compound of Pb, Bi or Po can be far wider than the real one, as it is in PbTe and Bi₂Te₃.", "With spin–orbit coupling a gap in r²SCAN is usually too narrow, unless the bands are inverted, so it needn't be nearer the real one than the gap without."], "caution": "Some of these results are doubtful; see the notes after them.", "structure": {"cell": {"a": 8.385}, "sites": [["Ba", "8c", 0.25, 0.25, 0.25], ["Pd", "4a", 0, 0, 0], ["Po", "4b", 0.5, 0.5, 0.5], ["O", "24e", 0.2429, 0, 0]], "relaxed_in": "r²SCAN", "before_relaxation": {"source": "a guess, made by putting other elements into another crystal's structure, with its cell estimated from like compounds, by learned potentials and a fit to DFT's volumes", "space_group": "Fm-3m", "cell": {"a": 8.386}, "sites": [["Ba", "8c", 0.25, 0.25, 0.25], ["Pd", "4a", 0, 0, 0], ["Po", "4b", 0.5, 0.5, 0.5], ["O", "24e", 0.2458, 0, 0]]}}, "values": {"formation_energy_eV_per_atom": -1.811, "energy_above_hull_meV_per_atom": 0, "cohesive_energy_eV_per_atom": 4.55, "band_gap_eV": 0.38, "gap_is_direct": false, "least_direct_gap_eV": 0.44, "density_g_per_cm3": 7.73, "volume_Å3_per_atom": 14.74, "magnetic_order": "none", "formation_energy_with_spin_orbit_eV_per_atom": -1.74, "band_gap_with_spin_orbit_eV": 0.13, "least_direct_gap_with_spin_orbit_eV": 0.13, "dimensions_of_bonding": 3, "is_polar": false, "nearest_neighbours_Å": {"Pd–O": 2.04, "Po–O": 2.16, "Ba–O": 2.97}, "neighbours": {"Ba": "12 O at 2.97 Å [BaO₁₂ cuboctahedron]", "Pd": "6 O at 2.04 Å [PdO₆ octahedron]", "Po": "6 O at 2.16 Å [PoO₆ octahedron]", "O": "1 Pd at 2.04 Å, 1 Po at 2.16 Å (Pd–O–Po 180°) and 4 Ba at 2.97 Å"}, "shortest_distances_of_other_pairs_Å": {"Ba–Pd": 3.63, "Ba–Po": 3.63}, "lowest_mixture_of_other_formulas": [{"formula": "BaPdO3", "space_group": "P6_3cm", "share_of_atoms": 0.5, "formation_energy_eV_per_atom": -1.664, "structure_is_by_analogy": true}, {"formula": "BaPoO3", "space_group": "I4/mcm", "share_of_atoms": 0.5, "formation_energy_eV_per_atom": -1.952, "structure_is_by_analogy": true}], "energy_above_that_mixture_meV_per_atom": -3}, "notes_on_the_results": {"notes": ["With a gap as narrow as this crystal's, r²SCAN can put the wrong valley lowest, as it does in Ge.", "Through its 12 O, Ba shares faces with 6 Ba, 4 Pd and 4 Po, and corners with 12 Ba. Through its 6 O, Pd shares faces with 8 Ba, and corners with 6 Po. Through its 6 O, Po shares faces with 8 Ba, and corners with 6 Pd.", "The formation energy is relative to bcc Ba, fcc Pd (ferromagnetic in r²SCAN, unlike the real metal; the moments lower that metal by about 10 meV per Pd atom), simple cubic Po and O₂ molecules.", "The relaxed crystal is itself among the listed phases, one built by analogy with a form of Ba₂CePdO₆.", "No moments survive from a start with parallel spins.", "The band gap is indirect, from L to a point near k = (0.48, 0.48, 0.01). The least direct gap lies at L. Here k is in the reciprocal axes of the conventional cell."]}, "run_times": {"relaxation_and_ground_state": ["The learned potential PET-MAD, first guess at the structure, which DFT may not use (10 atoms): 11 s on 4 vCPUs (Intel Xeon).", "Our DFT code, r²SCAN single point, 4 runs (10 atoms): from 6 s (5×5×5 k-mesh) to 21 s (4×4×4 k-mesh, spin-polarised) on 4 vCPUs (Intel Xeon), summing to 51 s.", "Our DFT code, r²SCAN relaxation (10 atoms, 7×7×7 k-mesh, 6 steps): 41 s on 4 vCPUs (Intel Xeon).", "Our DFT code, r²SCAN single point with band energies, 3 runs (10 atoms, 6×6×6 k-mesh): from 10 s (bands at 11 k-points) to 20 s (bands at 49 k-points) on 4 vCPUs (Intel Xeon), summing to 41 s.", "Our DFT code, r²SCAN+SOC single point with band energies (10 atoms, 5×5×5 k-mesh, bands at 9 k-points): 45 s on 4 vCPUs (Intel Xeon).", "Our DFT code, r²SCAN+SOC single point with band energies (10 atoms, 5×5×5 k-mesh, with a search for the band edges over many further k-points): 50 s on 16 vCPUs (Intel Xeon).", "Together these used 26 vCPU-minutes."]}}